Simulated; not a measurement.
{"formula": "ZrMo2O8", "space_group": "C2/m", "property": "point defect", "of": {"defect": "interstitial Mo"}, "method": {"name": "HSE06 supercell at one k-point, with the atoms relaxed from where r²SCAN+rVV10 left them after a search in PBEsol, and corrected for its size, with r²SCAN+rVV10's changes of energy in a larger supercell of 132 atoms", "program": "VASP 6.6.1, with our DFT code for the band gap and the permittivities, and pydefect 0.10.1 for the correction", "known_error": "This sort of defect wasn't checked systematically, but donors' levels deeper than 0.1 eV were 0.3 eV from measured ones on average, and anion vacancies' 0.5 eV; those tests had no larger supercell and no relaxation in the hybrid."}, "notes": ["Charges from +6 to 0 were calculated, in a supercell of 66 atoms whose images lie 9.7 Å apart. There, at one mean-value k-point, away from Γ, VASP relaxed 59 defect structures with PBEsol, and then, with r²SCAN+rVV10, the best at each charge that the defect held. A relaxation stops, often at its first step in the second functional, once it is predicted to gain under 4 meV more in the first or 8 meV in the second, and that gain is counted. One that runs out of steps may have up to 50 meV left. The size correction (after Kumagai and Oba) uses a static permittivity of 10 to 24 by axis.", "Each charge's spin was chosen in PBEsol, at a k-point that splits degenerate levels, so a higher one may be the true one. Only its likeliest places were calculated, so a lower one may have been missed. Only the nearest neighbours are listed, so longer bonds may be left out.", "In such a compound of Mo, HSE06's gap may be too wide as well as too narrow, and the levels' depths err with it.", "The remaining notes are on the crystal's structure and ground state.", "In a wide-gap oxide of Ti, V, Nb, Ta, Mo or W, the gap in r²SCAN+rVV10 is typically 0 to 15% below the measured edge of absorption, by our tests."], "caution": "Some of these results are doubtful; see the notes after them.", "structure": {"cell": {"a": 9.713, "b": 6.024, "c": 5.383, "beta": 94.35}, "sites": [["Zr", "2a", 0, 0, 0], ["Mo", "4i", 0.3452, 0, 0.3172], ["O", "4i", 0.1612, 0, 0.284], ["O", "4i", 0.3882, 0, 0.6325], ["O", "8j", 0.107, 0.2446, 0.8243]], "relaxed_in": "r²SCAN+rVV10", "starting_structure": "a calculated one from the Materials Project"}, "values": {"host_band_gap_eV": 4.43, "stable_charges": null, "transition_levels": [{"charges": "+6/+5", "above_valence_band_eV": 1.05, "below_conduction_band_eV": 3.38}, {"charges": "+5/+4", "above_valence_band_eV": 2.24, "below_conduction_band_eV": 2.18}, {"charges": "+4/+3", "above_valence_band_eV": 2.61, "below_conduction_band_eV": 1.82}, {"charges": "+3/+1", "above_valence_band_eV": null, "below_conduction_band_eV": null}, {"charges": "+1/0", "above_valence_band_eV": null, "below_conduction_band_eV": null}], "capture_of_a_carrier": {"charge_before": 4, "captures": "hole", "zero_phonon_line_eV": 2.24, "relaxation_energy_eV": 1.65, "mean_phonon_energy_meV": 60, "huang_rhys_factor": 27.3, "classical_barrier_to_nonradiative_capture_eV": 0.05, "emission_peak_if_radiative_eV": null, "emission_width_at_300_K_eV": null}}, "ground_state": {"method": "r²SCAN+rVV10", "program": "our DFT code", "energy_above_hull_meV_per_atom": 26, "magnetic_order": "none"}, "notes_on_the_results": {"notes": ["VASP then relaxed the perfect cell and seven of the defect's structures in HSE06, on the same lattice but without dispersion forces. The perfect cell's atoms moved by up to 0.05 Å, which gained 0.38 eV, and the defect's structures were given the same moves beforehand. The valence-band top is the perfect cell's highest level, moved by r²SCAN's step from its k-point to the true top. The gap of 4.43 eV is HSE06's by our DFT code on r²SCAN's structure, plus the 0.14 eV by which relaxing widened it at the cell's k-point.", "At a charge of +2 it was run only without spin, between two states that have spin. So a lower state there may have been missed, and the level that skips it isn't settled.", "With r²SCAN+rVV10, VASP also relaxed the states that are stable or nearly so in a larger supercell, of 132 atoms whose images lie 12.3 Å apart, and corrected them likewise. That changed their energies by +0.55 eV at +6, +0.30 eV at +5, +0.48 eV at +4, +0.31 eV at +3, +0.11 eV at +2, +0.05 eV at +1 and +0.01 eV at 0. HSE06 wasn't run in that cell, and its energies at those charges are given the same changes. A still larger cell might move a level by up to as much again, either way.", "As the Fermi level rises through the gap, the defect's charge seems to go from +6 to +5, then +4, then +3, then +1, then 0. (+6/+5) lies 1.05 eV above the valence-band top and 3.38 eV below the conduction-band bottom. (+5/+4) lies 2.24 eV above the valence-band top and 2.18 eV below the conduction-band bottom. (+4/+3) lies 2.61 eV above the valence-band top and 1.82 eV below the conduction-band bottom. (+3/+1) isn't settled, and came out 3.19 eV above the valence-band top and 1.24 eV below the conduction-band bottom. It takes more than one electron at once (negative U), and there the charge +2 lies 0.15 eV higher. (+1/0) isn't settled: at a charge of 0, a further electron may well be held like the one before it, but this method can't show by how much. It isn't known whether the defect can turn negative.", "Counting from the valence-band top, the study from r²SCAN+rVV10's energies, in HSE06's gap of 4.29 eV on r²SCAN's structure, has (+6/+5) at 1.38 eV; (+5/+4) at 1.99 eV; (+4/+3) at 2.62 eV; (+3/+2) at 2.89 eV; (+2/+1) at 2.99 eV; (+1/0) at 4.02 eV.", "At a charge of +4, it has 5 O at 1.74 to 1.99 Å, and 2 O atoms have moved 0.6 to 0.8 Å towards it. At a charge of +3, with one unpaired electron and 72% of the atoms' spin on one Mo, it has 5 O at 1.77 to 1.98 Å, and one O atom has moved 0.8 Å towards it. At a charge of +5, with one unpaired electron and 84% of the atoms' spin on one Mo, it has 5 O at 1.75 to 1.96 Å, and 6 O atoms have moved 0.5 to 0.7 Å off their sites. At a charge of +6, it has 5 O at 1.78 to 1.93 Å, and 7 O atoms have moved 0.6 to 0.7 Å off their sites. At a charge of +1, with one unpaired electron and 79% of the atoms' spin on one Mo, it has 6 O at 2.03 to 2.22 Å.", "At a charge of 0 it can rearrange, but the best such structure that was found misses being stable by 0.14 eV where it comes nearest: it has 6 O at 2.04 to 2.12 Å.", "The defect's own relaxation in HSE06 gained 0.17 eV at +6, 0.29 eV at +5, 0.13 eV at +4, 0.19 eV at +3, 0.08 eV at +2, 0.06 eV at +1 and 0.06 eV at 0.", "At a charge of +4 the defect can capture a hole from the valence-band top, which frees 2.24 eV. The atoms then move, by 5.1 amu^½ Å in mass-weighted distance, and give 1.65 eV to phonons, so the emission peaks at 0.59 eV. Of that relaxation, 0.51 eV is the correction for the cell's size, mostly for the ions' polarisation beyond it. The motion and its forces are only those within the cell. By the forces that set off that motion, the phonons' mean energy is 60 meV, and so the Huang–Rhys factor is 27. That makes the band 0.74 eV wide at half its height in the cold, and 0.82 eV at 300 K. The two states' parabolas cross 0.05 eV up, which is the classical barrier to capture without light. Any error in HSE06's gap passes into these energies. Stiff modes rule the phonons' mean energy, so the Huang–Rhys factor is a lower bound. By these energies so much of what the capture frees goes to phonons that it would hardly give light, so its peak and width are only for information. In our one test, HSE06 put the emission of C in GaN 0.6 eV too low.", "At a charge of +6 at least one starting structure didn't settle, or rearranged the whole cell, and is left out. Where Mo has a partly filled d or f shell, its levels are less sure, since its starting structures and spins are r²SCAN's, and a hybrid too can misplace such a shell. At a charge of +6 the correction for the cell's size is 4.7 eV. It takes the charge as a point, and hasn't been tested here at so high a charge, so what rests on that state is less sure than usual.", "These further numbers aren't settled. By HSE06's own states, at +6, +5, +4, +3, +2, +1 and 0, (+1/0) lies 0.08 eV inside the conduction band.", "The remaining notes are on the crystal's structure and ground state.", "The crystal's relaxation moved far from the starting structure.", "The crystal lies 26 meV per atom above another structure of this formula, a measured one (COD 1540280) in space group C2/c."]}, "run_times": {"this_property": ["Our DFT code, r²SCAN single point, 2 runs (11 atoms): 8 s (72 k-points) and 14 s (240 k-points) on 4 vCPUs (AMD EPYC).", "Our DFT code, r²SCAN single point with band energies (11 atoms, 72 k-points, bands at 123 k-points): 7 s on 16 vCPUs (AMD EPYC).", "Our DFT code, r²SCAN single point with band energies, 2 runs (11 atoms): 8 s (135 k-points, bands at 4 k-points) and 9 s (72 k-points, bands at 19 k-points) on 4 vCPUs (AMD EPYC).", "Our DFT code, HSE06 single point with band energies (11 atoms, 36 k-points, bands at 5 k-points): 49 s on 16 vCPUs (AMD EPYC).", "Our DFT code, r²SCAN DFPT Γ-point phonons, permittivity and Born charges with their ground state (11 atoms, 72 k-points, further k-points of its own for the field's response): 19 s on 16 vCPUs (AMD EPYC).", "pydefect, finite-size charge corrections, 67 runs: 2 to 3 s each on 4 vCPUs, summing to 2.5 min.", "Its runs, timed or not, include those on the perfect crystal, and the semilocal search for the defect's structures."]}}